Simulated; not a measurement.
{"property": "capture of carriers at a defect's level", "host": "Hf₀.₅Zr₀.₅O₂ in hafnia's polar orthorhombic form, with Hf and Zr in alternate (001) planes", "formula": "HfZrO4", "space_group": "Pc", "defect": "C on a site of O next to La on a site of Zr", "symbol": "C_O–La_Zr", "level": "(-1/-2)", "method": "Every value is calculated by DFT, and not measured, in our plane-wave PAW DFT code. Each is under its method's name: the screened hybrid HSE06; DD-r²SCAN, which is r²SCAN with a share of 1/ε∞ = 0.205 of unscreened exact exchange; the middle-range hybrid HISS; or plain r²SCAN, whose gap is too narrow. The cell has 144 sites, on r²SCAN's lattice, with one mean-value k-point and smooth cutoffs centred on 510 eV (HSE06 and HISS) and 540 eV (DD-r²SCAN and r²SCAN). Each charge's start came from a search of many sites, shapes and spins in r²SCAN and HSE06, on an earlier build. HSE06 relaxed those starts. To find two states that a downhill path joins, one charge's structure is then given the other charge and relaxed. Each method relaxed both states at those spins, and followed each along the line through the minima, with closed shells kept unpolarised. Lower electronic states were searched for at both minima's structures, and not at the other points. The points take a looser SCF tolerance than the default, which moved a test's energy by under 0.2 meV. Where the carrier leaves its orbital on the defect, the difference of the two curves is extended as a straight line. Levels have Kumagai and Oba's correction (Phys. Rev. B 89, 195205), and count from that method's own band edges. The ions beyond the cell are added, as a second vibration that a point charge displaces, to the relaxation energies, Huang–Rhys factors, light, barriers and cross-sections. Cross-sections follow Alkauskas, Yan and Van de Walle (Phys. Rev. B 90, 075202), on each method's anharmonic curves. All take HSE06's electron–phonon coupling with the bands within 26 meV of the edge, uncorrected for the cell's charge, and a point charge's Sommerfeld factor at HSE06's harmonic mean mass. That analysis is by our own code. There is no spin–orbit coupling, dispersion term, vibrational entropy or narrowing of the gap by vibrations.", "lab_check": {"result": "This kind missed most of the marks that were set before it was compared with measurements. Only its levels passed. The figures are HSE06's, mostly for Si, Ge and GaN, and no gate oxide or silicon nitride was checked.", "levels": "Passed in HSE06 and DD-r²SCAN, and missed in the other two. 55 of 57 were found, and missed by 0.13 eV on average (10% of the gap), and by up to 0.67. DD-r²SCAN's missed by 0.13, HISS's by 0.18 and r²SCAN's by 0.28. Differences within a host missed by 0.14 eV, which is 90% of their mean size, though those over 0.2 eV had the right sign in 93% of pairs. The only three in oxides (Ga₂O₃ and ZnO) were all about 0.4 eV too shallow (34 to 71% of their depth). HSE06's gaps of GaN and AlN are 8% too narrow, and the other hybrids' 5 to 16% too wide. Oxides' gaps may be further off.", "relaxation_energies": "Missed. 20 were too large by 0.17 eV on average (53% of the measured mean), as an offset and not a factor, and the other hybrids' were larger still. In GaN about 0.07 eV of that comes from how the measured ones are defined. Changes within a host were good to 28%, and those over 0.1 eV had the right sign in 96% of pairs. Ten phonon energies were 37% too low, largely as they leave out the ions beyond the cell.", "light": "Missed. All 16 energies were too low, by 0.45 eV on average (17%; DD-r²SCAN's missed by 12% and HISS's by 11%) and by up to 1.3 in ZnO, though changes over 0.2 eV within a host all had the right sign. Ten widths in GaN were within 11% on average, but their order was unreliable.", "cross_sections": "Missed badly. 30 of 44 got a value. The 16 that release under three times their relaxation energy were off by a median factor of 10, and by up to 10⁵. The other 14 were off by a median factor of about 6,000, and by up to 10¹⁰ or more, nearly all too low, as were all 7 at attractive centres.", "barriers": "Missed. The cross-sections' own had a value for only 11, which missed by 0.02 eV on average, or as much as their size. Of the 16 classical barriers on the curves, 8 were under 0.1 eV, and the rest were 0.12 to 2.3 eV. So a high barrier or a small cross-section here doesn't show that the real capture is slow."}, "known_error": "A random sample, of 69 levels of 25 defects, was repeated in HSE06 in a cell about twice as large, at one k-point. In gaps over 2 eV the levels moved by 0.3% of the gap on average, the relaxation energies by 1.5% of their mean and the barriers by 5% of theirs. In narrower gaps those were 1.3%, 7% and 27%, the last mostly in a few cases. Cross-sections typically moved under twofold, but at worst by over 10⁵ (in Ge). By the later, fuller set of those repeats, about one in nine distances between the minima, and one in seven Huang–Rhys factors, moved by 10% or more. Searching 26 crossings in all coordinates changed their barriers by about 20% of their mean, and lowered 5 by over 0.1 eV. In a small cell, VASP's HSE06 repeated 172 sums of the two relaxation energies to 0.3% of their mean in the wider gaps, and to 0.5% in the narrower. In one more it ended in another electronic state, and was 55% higher. A barrier that rests on an extended curve is rough. Searching 61 defects again, with three times the random moves, found a lower state at 7 of their 183 stable charges (4%).", "definitions": "Q is the mass-weighted distance along the straight line from the higher charge's minimum (x = 0) to the lower's (x = 1). A charge's relaxation energy is its energy at the other's structure above its own minimum. Its phonon energy is from the cell's curvature along Q about that minimum, and its Huang–Rhys factor counts the phonons in its relaxation. A barrier on the curves is the least classical energy at which the two states meet, with the carrier at its band's edge. Tunnelling or a crossing off the line can make a real activation energy far lower, and a repulsive centre's field adds to it. Marcus's is (released − λ)²/4λ, for the mean relaxation energy λ, where the two are within twofold. A capture is inverted if it releases more than the final charge's relaxation energy. Light's energies are vertical ones, between the level and that band's edge. They're given where they lie in the gap and both charges keep the carrier on the defect, and don't show that it glows. A width is at half height, for a Gaussian. It takes one vibration along the line for all those in the cell, and so is narrower than they would give wherever soft and stiff ones both take part. A cross-section is for direct capture by many phonons alone, into one final structure, and is the coefficient over √(3kT/m), with the density-of-states mass. It leaves out capture through excited or hydrogen-like states, other vibrations, Auger capture and light, so a real one can be far larger. The carrier is taken to be in its band, though many oxides trap holes by themselves. A host's atom between the sites, with an empty site beside it, has sometimes just swung aside by about 1 Å, with its bonds whole. A small v is a vacancy.", "notes_with_values_in_HSE06_unless_they_name_another_method": ["In this host HSE06 traps a hole with no defect, about 0.35 eV from its band's edge. So a defect binds one only by as much as its level is deeper than that.", "Some of these results are doubtful; see the notes after them."], "band_gap_eV": {"HSE06": 5.62, "DD-r²SCAN": 6.33, "HISS": 6.49, "r²SCAN": 4.47}, "level_above_valence_band_eV": {"HSE06": 5.55, "DD-r²SCAN": 5.96, "HISS": 6.28}, "distance_between_the_minima_u½Å": {"HSE06": 2.5, "DD-r²SCAN": 2.57, "HISS": 2.16}, "longest_move_of_an_atom_Å": {"HSE06": 0.18, "DD-r²SCAN": 0.18, "HISS": 0.16}, "part_of_each_relaxation_energy_from_ions_beyond_the_cell_eV": 0.29, "states": [{"charge": -1, "net_spin_μB": 0, "structure_in_HSE06": "One C lies 0.73 Å from a 4-fold site of O, with 1 O at 1.54 Å, 1 Zr at 2.12 Å, 2 Hf at 2.12 to 2.37 Å and 1 La at 2.47 Å. One La lies on a 7-fold site of Zr, with 7 O at 2.29 to 2.78 Å and 1 C at 2.47 Å. Those two atoms are 2.47 Å apart.", "relaxation_energy_eV": {"HSE06": 0.88, "DD-r²SCAN": 0.97, "HISS": 0.97}, "phonon_energy_meV": {"HSE06": 28, "DD-r²SCAN": 30, "HISS": 36}, "Huang_Rhys_factor": {"HSE06": 24.0, "DD-r²SCAN": 26.0, "HISS": 23.0}}, {"charge": -2, "net_spin_μB": 1, "structure_in_HSE06": "One C lies 0.78 Å from a 4-fold site of O, with 1 O at 1.54 Å, 1 Zr at 2.13 Å, 2 Hf at 2.15 to 2.40 Å and 1 La at 2.47 Å. One La lies 0.33 Å from a 7-fold site of Zr, with 7 O at 2.32 to 2.77 Å and 1 C at 2.47 Å. Those two atoms are 2.47 Å apart. Of the host's other atoms, these have drawn together: Hf–O from 3.28 to 2.62 Å.", "relaxation_is_a_rough_one_from_an_extended_curve_in": "HSE06, DD-r²SCAN and HISS", "relaxation_energy_eV": {"HSE06": 0.64, "DD-r²SCAN": 0.74, "HISS": 0.85}, "phonon_energy_meV": {"HSE06": 23, "DD-r²SCAN": 25, "HISS": 32}, "Huang_Rhys_factor": {"HSE06": 19.0, "DD-r²SCAN": 22.0, "HISS": 21.0}}], "electron_capture": {"reaction": "C_O–La_Zr(-1) + e⁻ → C_O–La_Zr(-2)", "centre": "repulsive", "energy_released_eV": {"HSE06": 0.07, "DD-r²SCAN": 0.37, "HISS": 0.22}, "barrier_rests_on_an_extended_curve_in": "HSE06, DD-r²SCAN and HISS", "barrier_on_the_curves_eV": {"DD-r²SCAN": 0.05}, "Marcus's_barrier_eV": {"HSE06": 0.16, "DD-r²SCAN": 0.07, "HISS": 0.13}, "absorbed_light_that_frees_the_carrier_eV": {"HSE06": 0.95, "DD-r²SCAN": 1.33, "HISS": 1.19}, "direct_multiphonon_cross_section_at_300_K_cm²": {"HSE06": 2.3e-18, "DD-r²SCAN": 8.1e-17, "HISS": 3e-18}, "its_range_among_the_hybrids_in_decades": 1.5, "in_HSE06": {"coupling_eV_per_u½Å": 0.04, "coupling_taken_at": "C_O–La_Zr(-2)", "Sommerfeld_factor_at_300_K": 0.015, "coefficient_at_300_K_cm³_per_s": 2e-11, "cross_section_cm²": {"150 K": 5.6e-20, "450 K": 1.3e-17}, "its_activation_energy_near_300_K_eV": 0.12}}, "hole_capture": {"reaction": "C_O–La_Zr(-2) + h⁺ → C_O–La_Zr(-1)", "centre": "attractive", "energy_released_eV": {"HSE06": 5.55, "DD-r²SCAN": 5.96, "HISS": 6.28}, "barrier_rests_on_an_extended_curve_in": "HSE06", "barrier_on_the_curves_eV": {"HSE06": "over 2.5", "DD-r²SCAN": "over 2.5", "HISS": "over 2.5"}, "Marcus's_barrier_eV": {"HSE06": "over 2.5", "DD-r²SCAN": "over 2.5", "HISS": "over 2.5"}, "emitted_light_eV": {"HSE06": 4.67, "DD-r²SCAN": 5.0, "HISS": 5.3}, "its_width_at_0_K_eV": {"HSE06": 0.5, "DD-r²SCAN": 0.51, "HISS": 0.52}, "doubts_on_the_cross_section": "In HSE06 the capture releases over three times its relaxation energy, where one vibration gives far too little, and other routes usually take over. An attractive centre often captures much faster through its hydrogen-like states.", "direct_multiphonon_cross_section_at_300_K_cm²": {"HSE06": "under 1e-24", "DD-r²SCAN": "under 1e-24", "HISS": "under 1e-24"}, "in_HSE06": {"coupling_eV_per_u½Å": 0.012, "coupling_taken_at": "C_O–La_Zr(-2)", "Sommerfeld_factor_at_300_K": 18.0}}, "agreement_between_methods": {"the_level_lies": {"in the gap's upper half": "HSE06, DD-r²SCAN and HISS"}, "the_lower_barrier_on_the_curves_is": {"the electron's": "HSE06, DD-r²SCAN and HISS"}, "the_electron's_capture_is": {"not inverted": "HSE06, DD-r²SCAN and HISS"}, "the_hole's_capture_is": {"inverted": "HSE06, DD-r²SCAN and HISS"}, "range_of_λ_among_the_hybrids_as_percent_of_its_mean": 18}, "atoms_in_HSE06": {"orbital_that_takes_the_carrier": "By Löwdin's projections at x = 0.5 and one k-point, which can make like atoms differ, it has 38% on Zr4 (mostly d), 8% on Hf1 (mostly d), 7% on Zr2 (mostly d) and 6% on Zr5 (mostly d), and 24% on the half of the atoms that is furthest from the defect.", "bonds_and_near_distances_that_change_most_Å_from_-1_to_-2": ["Hf1–O12 2.827 → 2.617", "O8–Hf1 2.427 → 2.573", "Zr2–O11 2.137 → 2.062", "Zr6–O13 2.278 → 2.207", "O5–Hf1 2.222 → 2.291", "Zr3–O10 2.131 → 2.073"], "columns": "atom | place at x = 0, in Å from the defect's middle | move to x = 1, in Å | moments at x = 0 and 1, in μB | Bader charges likewise", "nearest_atoms": ["C1 | 0.69 0.81 0.62 | -0.03 0.05 0.04 | 0.00 0.00 | -1.03 -1.04", "La1 | -0.69 -0.81 -0.62 | 0.00 0.03 0.03 | 0.00 0.00 | 2.14 2.13", "O1 | 1.21 2.18 1.10 | -0.02 0.05 0.02 | 0.00 0.00 | -1.25 -1.26", "Hf1 | -0.81 1.59 1.90 | -0.04 0.11 0.06 | 0.00 0.11 | 2.61 2.57", "Zr1 | 1.89 1.51 -0.97 | -0.01 0.00 0.02 | 0.00 0.00 | 2.57 2.56", "O2 | 0.07 -2.71 -1.67 | 0.00 0.02 0.00 | 0.00 0.00 | -1.35 -1.36", "Hf2 | 2.10 -0.75 1.70 | -0.01 0.00 0.01 | 0.00 0.00 | 2.69 2.68", "O3 | -1.54 -1.89 1.32 | -0.01 -0.02 -0.01 | 0.00 0.00 | -1.37 -1.37", "O4 | 0.83 0.25 -2.21 | 0.00 0.00 0.01 | 0.00 0.00 | -1.38 -1.38", "O5 | -2.30 0.55 0.61 | -0.02 0.00 0.01 | 0.00 0.00 | -1.38 -1.37", "O6 | -2.01 0.63 -2.13 | 0.01 0.00 0.00 | 0.00 0.00 | -1.39 -1.40", "O7 | -2.69 -1.92 -1.61 | 0.01 0.00 0.01 | 0.00 0.00 | -1.35 -1.35", "O8 | 0.66 0.08 3.10 | 0.04 -0.07 0.04 | 0.00 0.00 | -1.37 -1.37", "O9 | 3.27 0.53 0.39 | -0.01 0.00 0.01 | 0.00 0.00 | -1.39 -1.39", "O10 | -1.45 3.24 0.96 | -0.08 -0.04 -0.14 | 0.00 0.03 | -1.38 -1.39", "O11 | -0.03 2.52 3.61 | 0.00 -0.12 0.13 | 0.00 0.02 | -1.37 -1.40", "Zr2 | 1.71 1.47 4.27 | 0.01 -0.01 0.02 | 0.00 0.04 | 2.73 2.70", "Zr3 | -0.89 4.18 -0.87 | -0.02 0.00 -0.03 | 0.00 0.02 | 2.72 2.71", "O12 | -2.62 3.12 3.44 | 0.01 -0.07 -0.10 | 0.00 0.02 | -1.39 -1.41", "Zr4 | -0.91 4.22 4.26 | 0.00 -0.01 -0.04 | 0.00 0.44 | 2.73 2.41", "Zr5 | -3.54 1.49 4.28 | 0.01 -0.01 -0.01 | 0.00 0.04 | 2.74 2.71", "O13 | -1.96 5.54 2.97 | -0.05 0.05 -0.01 | 0.00 0.02 | -1.39 -1.41", "Zr6 | -3.54 6.57 4.25 | 0.01 -0.02 -0.01 | 0.00 0.02 | 2.73 2.73"]}, "curves_in_HSE06": {"columns": "x | Q in u½Å | the cell's energy in eV above its own minimum, of C_O–La_Zr(-1) | of C_O–La_Zr(-2). Brackets mark a point that the curve leaves out, as one charge's electrons are changing their state there or before it, and a dash one that wasn't obtained.", "points": ["-1.99 | -4.98 | 2.614 | –", "-1.48 | -3.71 | 1.412 | –", "-0.98 | -2.47 | 0.609 | (0.781)", "-0.48 | -1.21 | 0.143 | (0.337)", "0.00 | 0.00 | 0.000 | (0.183)", "0.25 | 0.63 | 0.038 | (0.142)", "0.50 | 1.25 | 0.150 | 0.078", "0.75 | 1.88 | 0.335 | 0.022", "1.00 | 2.50 | 0.594 | 0.000", "1.65 | 4.12 | 1.607 | 0.189", "2.13 | 5.32 | 2.687 | 0.623", "2.64 | 6.62 | 4.165 | 1.415", "3.17 | 7.95 | (5.979) | 2.614"]}, "host_crystal": {"primitive_cell_Å": ["0.0000 5.0511 0.0000", "-0.0077 0.0000 5.0781", "5.2654 0.0000 -0.0080"], "supercell_matrix": [[-2, 1, -1], [1, -2, -1], [-1, -2, 1]], "nearest_image_Å": 12.5, "means_over_directions_in_r²SCAN": {"optical_permittivity": 4.88, "static_permittivity": 23.6, "mean_longitudinal_optical_phonon_meV": 83}, "masses_of_one_band_and_valley_in_HSE06": {"electron": {"density_of_states": 1.8, "harmonic_mean": 1.8}, "hole": {"density_of_states": 2.5, "harmonic_mean": 1.7}}}, "notes_on_the_results": {"notes_with_values_in_HSE06_unless_they_name_another_method": ["This C_O–La_Zr(-2) lies 1.76 eV above the lowest that was found at that charge, and so is metastable. The level between the two charges' lowest states is at 3.79 eV from the valence band's edge.", "C_O–La_Zr(-2) is never the lowest charge (a negative U), by at least 0.04 eV: -1 and -3 are equal at 3.76 eV from the valence band's edge.", "In the search for starts this pair at -2 lay above its separated parts at every Fermi level, so there it isn't bound, and would last only while they can't move.", "In r²SCAN a carrier spread over the cell on relaxing, so there are no values.", "With no defect, this host traps electrons in HSE06, and this level is little deeper than that, if at all. "]}, "run_times": ["HSE06 relaxation and search for lower electronic states in our DFT code, 4 runs (144 atoms): 30 to 56 s each on one H100.", "HSE06 in our DFT code: both charges' relaxations, the points of both curves, and the searches for lower electronic states (144 atoms): 213 s on one H100.", "HSE06 relaxation of the perfect supercell, and band edges in the primitive cell, in our DFT code (144 atoms): 24 s on one H200.", "HSE06 electron–phonon couplings with the band edges in our DFT code (144 atoms): 116 s on one H100.", "DD-r²SCAN in our DFT code: both charges' relaxations, the points of both curves, and the searches for lower electronic states (144 atoms): 275 s on one H100.", "DD-r²SCAN relaxation of the perfect supercell, and band edges in the primitive cell, in our DFT code (144 atoms): 24 s on one H200.", "HISS in our DFT code: both charges' relaxations, the points of both curves, and the searches for lower electronic states (144 atoms): 314 s on one H100.", "HISS relaxation of the perfect supercell, and band edges in the primitive cell, in our DFT code (144 atoms): 34 s on one H200.", "r²SCAN in our DFT code: both charges' relaxations, the points of both curves, and the searches for lower electronic states (144 atoms): 1,519 s on 32 vCPUs (AMD EPYC 9755).", "r²SCAN relaxation of the perfect supercell, and band edges in the primitive cell, in our DFT code (144 atoms): 17 s on 32 vCPUs (AMD EPYC)."]}